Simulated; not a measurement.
{"formula": "Ce3CuSiS7", "space_group": "P6_3", "property": "relaxed structure and formation energy", "method": {"name": "r²SCAN", "program": "dft", "known_error": "On compounds other than oxides and halides in our tests, it missed measured formation enthalpies by 0.06 eV per atom and volumes by 1.6% on average."}, "notes": ["A learned potential took the relaxation's first steps, and DFT finished it. No distortion of lower symmetry was looked for, except any that an order of spins or orbitals brings, so the crystal may be unstable against one.", "The hull is built from a list of measured and predicted phases of these elements, in the same method. Most of those were relaxed by a learned potential and then loosely by DFT, which in a few left the potential's cell as it was.", "In our tests the cohesive energies of 22 transition metals missed by 0.4 eV per atom on average, and a compound carries its elements' errors in proportion.", "A label such as S1 counts that element's sites, in the structure's order.", "The formation energy is relative to fcc Ce, fcc Cu, diamond Si and orthorhombic S₈.", "Our list of phases has no other structure of this formula, so none was compared.", "r²SCAN leaves the 4f electron of trivalent Ce at the Fermi level, which can make an insulator a metal. A partly filled 4f shell has several states in r²SCAN, and a calculation can end in one that is up to 0.1 eV per atom above the lowest.", "r²SCAN can choose the wrong magnetic order, or give one to a crystal that really has none.", "The moment on Ce is the spin alone, without the orbital moment, which opposes the spin and is usually larger."], "caution": "Some of these results are doubtful; see the notes after them.", "structure": {"cell": {"a": 10.251, "c": 5.823}, "sites": [["Ce", "6c", 0.1257, 0.3571, 0], ["Cu", "2a", 0, 0, 0.4729], ["Si", "2b", "1/3", "2/3", 0.5864], ["S", "2b", "1/3", "2/3", 0.2248], ["S", "6c", 0.0865, 0.2483, 0.4834], ["S", "6c", 0.1137, 0.5879, 0.7256]], "relaxed_in": "r²SCAN", "before_relaxation": {"source": "a calculated one from the Materials Project", "space_group": "P6_3", "cell": {"a": 10.208, "c": 5.782}, "sites": [["Ce", "6c", 0.1238, 0.3561, 0], ["Cu", "2a", 0, 0, 0.4766], ["Si", "2b", "1/3", "2/3", 0.5861], ["S", "2b", "1/3", "2/3", 0.2207], ["S", "6c", 0.086, 0.2503, 0.488], ["S", "6c", 0.1123, 0.5879, 0.7281]]}}, "values": {"formation_energy_eV_per_atom": -1.828, "energy_above_hull_meV_per_atom": 0, "cohesive_energy_eV_per_atom": 5.26, "band_gap_eV": 0.81, "gap_is_direct": true, "least_direct_gap_eV": 0.81, "density_g_per_cm3": 4.61, "volume_Å3_per_atom": 22.08, "magnetic_order": "ferromagnetic", "kind_of_order_is_decided_in_this_method": false, "net_moment_μB_per_formula_unit": 3.0, "dimensions_of_bonding": 3, "is_polar": true, "nearest_neighbours_Å": {"Si–S": 2.11, "Cu–S": 2.24, "Ce–S": 2.85}, "neighbours": {"Ce": "8 S at 2.85 to 3.16 Å and 1 Cu at 3.22 Å", "Cu": "3 S at 2.24 Å, 2 Cu at 2.91 Å and 3 Ce at 3.22 Å [CuS₃ trigonal plane]", "Si": "4 S (1 at 2.11 and 3 at 2.14 Å) [SiS₄ tetrahedron]", "S1": "1 Si at 2.11 Å and 3 Ce at 3.09 Å", "S2": "1 Cu at 2.24 Å and 4 Ce at 2.85 to 3.16 Å", "S3": "1 Si at 2.14 Å and 3 Ce (1 at 2.91, 1 at 3.01 and 1 at 3.07 Å)"}, "shortest_distances_of_other_pairs_Å": {"Ce–Si": 3.69}, "lowest_mixture_of_other_formulas": [{"formula": "Ce2SiS5", "space_group": "P2_1/c", "share_of_atoms": 0.667, "formation_energy_eV_per_atom": -1.84, "structure_is_from": "the Materials Project"}, {"formula": "CeCuS2", "space_group": "Pnma", "share_of_atoms": 0.333, "formation_energy_eV_per_atom": -1.645, "structure_is_from": "Alexandria"}], "energy_above_that_mixture_meV_per_atom": -53}, "measured": ["Measured: density 4.69 g/cm³ (hexagonal, single crystal, X-ray density from lattice parameters).", "Measured: density 4.673 g/cm³ (hexagonal, X-ray density from lattice parameters)."], "notes_on_the_results": {"notes": ["By learned potentials' estimate, a mixture with Ce₆CuSi₂S₁₄ (structure by analogy, space group P3), which is not calculated here, lies about 16 meV per atom below the lowest calculated mixture of competing phases. Such an estimate is often off by about 15 meV per atom. The estimate rests on a structure that a learned potential relaxed, and DFT didn't.", "The CeCuS₂ in the mixture lies 8 meV per atom below a measured form, which is in space group P2_1/c (COD 7222562).", "The relaxed crystal is itself among the listed phases, one from the Materials Project, and the Materials Project or the COD lists a sample in its space group.", "The magnetic order is undecided, since the runs disagree on how the lowest states rank.", "The magnetic order is in doubt, since the runs that ranked the orders may have filled the orbitals differently.", "The band gap is direct, at K. Both edges of the gap belong to the majority spin. The valence bands are as high at Γ, to within 0.01 eV.", "Beside the open 4f shell of trivalent Ce, the gap in r²SCAN usually opens at the 4f levels, and one of this size was typically a third of HSE06's in our tests."]}, "run_times": {"relaxation_and_ground_state": ["The learned potential PET-MAD, first guess at the structure, which DFT may not use (24 atoms): 11 s on 4 vCPUs (AMD EPYC).", "r²SCAN single point, 2 runs (24 atoms): 3.6 min (45 k-points, light settings) and 44 min (36 k-points, spin-polarised) on 4 vCPUs (AMD EPYC).", "r²SCAN single point, 19 runs (spin-polarised): from 90 s (24 atoms, 45 k-points, light settings) to 91 min (48 atoms, 40 k-points, light settings) on 16 vCPUs (AMD EPYC), summing to 7.0 h.", "r²SCAN single point, 2 runs (48 atoms, spin-polarised): 61 min (48 k-points) and 95 min (64 k-points) on 32 vCPUs (AMD EPYC).", "r²SCAN relaxation, with its SCF unconverged (24 atoms, 45 k-points, spin-polarised): 3.2 min on 16 vCPUs (AMD EPYC).", "r²SCAN relaxation (24 atoms, 45 k-points, spin-polarised, 8 steps): 23 min on 16 vCPUs (AMD EPYC).", "r²SCAN single point, with its SCF unconverged (48 atoms, 64 k-points, spin-polarised): 33 min on 16 vCPUs (AMD EPYC).", "r²SCAN single point with band energies, 2 runs (24 atoms, 128 k-points, spin-polarised): 17 min (bands at 8 k-points) and 22 min (bands at 58 k-points) on 16 vCPUs (AMD EPYC).", "Together these used 225 vCPU-hours."]}}